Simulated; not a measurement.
{"formula": "La2Mg3Ga2", "space_group": "C2/m", "property": "orbital make-up of the electronic states", "method": {"name": "r²SCAN, with Löwdin's projections of the states", "program": "our DFT code", "known_error": "In our tests on 61 crystals, our DFT code and VASP agreed within 0.05 eV on a centre and 1 point on a share nine times in ten, but another choice of orbitals often changes a share by 10 to 60% of itself, and typically moves a centre by 0.1 eV, or by 0.3 for an early metal's d and 0.7 for a metal's p."}, "notes": ["Our DFT code projects the states on free atoms' orbitals, made orthogonal by Löwdin's method, and our own script averages over energy, so counts and shares are approximate.", "A shell's centre is the mean energy of the middle 80% of its filled states, over all its element's atoms, and its marks are the means around their 10% and 90% points. Its count includes its share of the bonds, so a formally empty shell has one too.", "Energies are from the Fermi level, and states are counted down to −12 eV, or −17 for La 5d, Ga 4s and Ga 4p. A shell may have gaps between its marks, so its centre is a mean and needn't be a level. Weight in a distant band can pull a mark far out, and the centre too.", "Densities of states are of both spins, and are converged to about 5%, except beside narrow peaks and in dips. Those at the Fermi level are averaged over about 0.1 eV, so beside a steep edge they take in its tail.", "The rest of the states lies in shells that aren't named, such as most elements' outer s, or in no orbital, as between the atoms. Most metals' empty p shells aren't projected on, so their neighbours' counts and shares take in part of that weight.", "The d shell of La is wide enough to take in part of the neighbours' states, so its weight in the filled states and at the Fermi level can be too high.", "The f shell of La is empty in the free atom, so its count is mixed in from other states, and its weight in the filled states and at the Fermi level depends much on the projection."], "values": {"filled_shells": {"La 5d": {"electrons_per_atom": 2.4, "centre_eV": -1.47, "lower_mark_eV": -5.1, "upper_mark_eV": -0.2}, "La 4f": {"electrons_per_atom": 0.1, "centre_eV": -1.03, "lower_mark_eV": -3.5, "upper_mark_eV": -0.2}, "Ga 4s": {"electrons_per_atom": 1.3, "centre_eV": -6.11, "lower_mark_eV": -7.2, "upper_mark_eV": -2.7}, "Ga 4p": {"electrons_per_atom": 2.7, "centre_eV": -1.75, "lower_mark_eV": -4.1, "upper_mark_eV": -0.5}}, "states_at_the_fermi_level_per_eV_per_atom": 0.54, "mean_states_per_eV_per_atom_in_ranges_from_the_fermi_level": {"−1.5 to 0 eV": 0.69, "−0.3 to 0 eV": 0.63, "0 to 0.3 eV": 0.59, "0 to 1.5 eV": 0.61}, "shares_at_the_fermi_level_percent": {"La 5d": 54, "Ga 4p": 17, "La 4f": 4, "Ga 4s": 2, "the rest": 23}, "states_at_the_fermi_level_per_eV_per_atom_of_its_element": {"La 5d": 1.03, "La 4f": 0.074, "Ga 4s": 0.033, "Ga 4p": 0.33}}, "structure": {"cell": {"a": 11.015, "b": 4.598, "c": 7.202, "beta": 101.61}, "sites": [["La", "4i", 0.3822, 0, 0.6261], ["Mg", "2a", 0, 0, 0], ["Mg", "4i", 0.3109, 0, 0.1215], ["Ga", "4i", 0.0993, 0, 0.6767]], "relaxed_in": "r²SCAN", "starting_structure": "a calculated one from the Alexandria database"}, "ground_state": {"method": "r²SCAN", "program": "our DFT code", "energy_above_hull_meV_per_atom": 83, "magnetic_order": "none"}, "notes_on_the_results": {"notes": ["Within 1.5 eV of the Fermi level the density of states, per eV and atom and averaged over about 0.1 eV, is highest (0.97) at the upper end of that range. Within 1.5 eV of the Fermi level it is lowest (0.37) at +1.00 eV."]}, "run_times": {"this_property": ["Our DFT code, r²SCAN single point with density of states (7 atoms, 405 k-points, 2,560-point k-mesh for the density of states): 36 s on 16 vCPUs (AMD EPYC)."]}}